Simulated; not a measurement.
{"formula": "Mn3Ti3Sn2O16", "space_group": "Cm", "property": "magnetic ground state among collinear orders", "method": {"name": "r²SCAN+U (U = 1.7 eV on Mn and 1.4 eV on Ti)", "program": "dft", "known_error": "On oxides and halides with a U in our tests, it told rightly whether a magnet has a net moment or is an antiferromagnet in 158 of 184, missed measured ordered moments by 0.3 μB on average, and gave an order to 10 of 11 that really have none. Its competing phases and elements may have used any of our builds. Put on one zero, their energies agreed within 0.13 meV per atom in nine of ten, but about one magnetic run in fifty ended in another state."}, "notes": ["The moments are spins alone, and a site's is that within a sphere whose radius is about 0.4 of its atom's shortest bond.", "A label such as Mn1 counts that element's sites, in the structure's order.", "The values with spin–orbit coupling rest on a further run, with no atom moved and the spins started along c. All the others leave it out.", "In our tests on oxides, the gap in r²SCAN with a U missed measured ones by 0.5 eV on average, and was about as often too wide as too narrow."], "caution": "Some of these results are doubtful; see the notes after them.", "structure": {"cell": {"a": 10.101, "b": 5.834, "c": 9.359, "beta": 91.56}, "sites": [["Mn", "2a", 0, 0, 0], ["Mn", "4b", 0.0861, 0.2535, 0.5], ["Ti", "2a", 0.3341, 0, 0.4971], ["Ti", "4b", 0.2508, 0.2511, 0.9976], ["Sn", "2a", 0.5073, 0, 0.2218], ["Sn", "2a", 0.844, 0, 0.7184], ["O", "2a", 0.0142, 0, 0.6053], ["O", "2a", 0.1648, 0, 0.4002], ["O", "2a", 0.164, 0, 0.8996], ["O", "2a", 0.3383, 0, 0.1037], ["O", "2a", 0.5117, 0, 0.6038], ["O", "2a", 0.653, 0, 0.3874], ["O", "2a", 0.6934, 0, 0.8743], ["O", "2a", 0.8428, 0, 0.1055], ["O", "4b", 0.0913, 0.2453, 0.1071], ["O", "4b", 0.2555, 0.2441, 0.6056], ["O", "4b", 0.4157, 0.2826, 0.8812], ["O", "4b", 0.4349, 0.2224, 0.38]], "relaxed_in": "r²SCAN+U (U = 1.7 eV on Mn and 1.4 eV on Ti)", "starting_structure": "a calculated one from the Alexandria database"}, "values": {"magnetic_order": "antiferromagnetic", "kind_of_order_is_decided_in_this_method": true, "net_moment_μB_per_formula_unit": 0.0, "site_moments_μB": {"Mn1": [2.6, -2.6], "Mn2": [2.64, -2.64], "O5": [0.03, -0.03], "O6": [0.08, -0.08]}, "with_spin_orbit": {"sizes_of_spin_moments_μB": {"Mn": 2.63}}, "without_it_on_the_same_k_points": {"sizes_of_spin_moments_μB": {"Mn": 2.63}}, "list_of_orders": [{"order": "the ground state's order (spins opposed in none of the Mn2–Mn2 pairs at 2.88 Å, none of the Mn1–Mn2 pairs at 4.96 Å, none at 5.01 Å and all of the Mn2–Mn2 pairs at 5.05 Å)", "energy_meV_per_magnetic_atom": -1.7}, {"order": "spins opposed in none of the Mn2–Mn2 pairs at 2.88 Å, all of the Mn1–Mn2 pairs at 4.96 Å, none at 5.01 Å and all of the Mn2–Mn2 pairs at 5.05 Å", "energy_meV_per_magnetic_atom": -1.5}, {"order": "spins opposed in none of the Mn2–Mn2 pairs at 2.88 Å, none of the Mn1–Mn2 pairs at 4.96 Å, all at 5.01 Å and all of the Mn2–Mn2 pairs at 5.05 Å", "energy_meV_per_magnetic_atom": -1.5}, {"order": "parallel spins", "energy_meV_per_magnetic_atom": 0}, {"order": "spins opposed in all of the Mn2–Mn2 pairs at 2.88 Å, all of the Mn1–Mn2 pairs at 4.96 Å, none at 5.01 Å and half of the Mn2–Mn2 pairs at 5.05 Å", "energy_meV_per_magnetic_atom": 8.7}]}, "ground_state": {"method": "r²SCAN+U", "program": "dft", "energy_above_hull_meV_per_atom": 116}, "notes_on_the_results": {"notes": ["By their coarse meshes of k-points, the list's energies can be several meV off.", "Spins are parallel out to 5.01 Å, and opposed in all of the Mn2–Mn2 pairs at 5.05 Å and in 2/3 of the Mn1–Mn1 pairs at 5.83 Å. The spins form alternating (1 0 −2) layers, 2.1 Å apart.", "This is the lowest state found from 14 collinear starts. The list's distances and energies, per Mn, are from rougher runs with fewer k-points, on the structure relaxed from parallel spins. With the full k-points, and relaxed only where that promised a gain, this state lies 1.7 meV per Mn below parallel spins. Relaxing this order promised next to no gain, so its structure is the one to which the parallel start relaxed. The list leaves out further states, from −1.2 up."]}}